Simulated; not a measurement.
{"formula": "Sc4Ni2RhZn", "space_group": "R-3m", "property": "orbital make-up of the electronic states", "method": {"name": "r²SCAN, with Löwdin's projections of the states", "program": "our DFT code", "known_error": "In our tests on 61 crystals, our DFT code and VASP agreed within 0.05 eV on a centre and 1 point on a share nine times in ten, but another choice of orbitals often changes a share by 10 to 60% of itself, and typically moves a centre by 0.1 eV, or by 0.3 for an early metal's d and 0.7 for a metal's p."}, "notes": ["Our DFT code projects the states on free atoms' orbitals, made orthogonal by Löwdin's method, and our own script averages over energy, so counts and shares are approximate.", "A shell's centre is the mean energy of the middle 80% of its filled states, over all its element's atoms, and its marks are the means around their 10% and 90% points. Its count includes its share of the bonds, so a formally empty shell has one too.", "In our tests against measurement (in arXiv:1505.05245 and arXiv:2007.11150), r²SCAN put the d states of Zn and Cd 1.6 to 3.2 eV too high.", "Energies are from the Fermi level, and states are counted down to −12 eV, or −17 for Sc 3d and Zn 3d. A shell may have gaps between its marks, so its centre is a mean and needn't be a level. Weight in a distant band can pull a mark far out, and the centre too.", "Densities of states are of both spins, and are converged to about 5%, except beside narrow peaks and in dips. Those at the Fermi level are averaged over about 0.1 eV, so beside a steep edge they take in its tail.", "The rest of the states lies in shells that aren't named, such as most elements' outer s, or in no orbital, as between the atoms. Most metals' empty p shells aren't projected on, so their neighbours' counts and shares take in part of that weight.", "The d shell of Sc is wide enough to take in part of the neighbours' states, so its weight in the filled states and at the Fermi level can be too high."], "structure": {"cell": {"a": 4.537, "c": 22.314}, "sites": [["Sc", "6c", 0, 0, 0.1226], ["Sc", "6c", 0, 0, 0.3732], ["Ni", "6c", 0, 0, 0.2505], ["Rh", "3a", 0, 0, 0], ["Zn", "3b", 0, 0, 0.5]], "relaxed_in": "r²SCAN", "starting_structure": "a calculated one from the Alexandria database"}, "values": {"filled_shells": {"Sc 3d": {"electrons_per_atom": 1.9, "centre_eV": -2.12, "lower_mark_eV": -4.0, "upper_mark_eV": -0.4}, "Ni 3d": {"electrons_per_atom": 8.9, "centre_eV": -1.98, "lower_mark_eV": -2.8, "upper_mark_eV": -1.3}, "Rh 4d": {"electrons_per_atom": 8.4, "centre_eV": -2.95, "lower_mark_eV": -3.8, "upper_mark_eV": -1.7}, "Zn 3d": {"electrons_per_atom": 9.9, "centre_eV": -7.49, "lower_mark_eV": -7.5, "upper_mark_eV": -7.4}}, "states_at_the_fermi_level_per_eV_per_atom": 0.59, "mean_states_per_eV_per_atom_in_ranges_from_the_fermi_level": {"−1.5 to 0 eV": 0.57, "−0.3 to 0 eV": 0.57, "0 to 0.3 eV": 0.62, "0 to 1.5 eV": 0.85}, "shares_at_the_fermi_level_percent": {"Sc 3d": 43, "Ni 3d": 22, "Rh 4d": 5, "the rest": 30}, "states_at_the_fermi_level_per_eV_per_atom_of_its_element": {"Sc 3d": 0.5, "Ni 3d": 0.53, "Rh 4d": 0.24, "Zn 3d": 0.01}}, "ground_state": {"method": "r²SCAN", "program": "our DFT code", "energy_above_hull_meV_per_atom": 17, "magnetic_order": "none"}, "notes_on_the_results": {"notes": ["Within 1.5 eV of the Fermi level the density of states, per eV and atom and averaged over about 0.1 eV, is highest (1.28) at +1.40 eV. Within 1.5 eV of the Fermi level it is lowest (0.43) at −1.05 eV."]}, "run_times": {"this_property": ["Our DFT code, r²SCAN single point with density of states (8 atoms, 9×9×9 k-mesh, 17×17×17 k-mesh for the density of states): 26 s on 16 vCPUs (AMD EPYC)."]}}